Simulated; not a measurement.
{"formula": "SrCaSiO4", "space_group": "P2_1/c", "property": "random alloy", "of": {"alloy": "(Sr1-xCax)2SiO4", "x": 0.5}, "method": {"name": "r²SCAN on a special quasirandom cell of 112 atoms, at 0 K and without the entropy of mixing; the gap is HSE06's without spin–orbit coupling, self-consistent on one k-point, plus what a dense mesh adds in the end members, and with degenerate band edges averaged", "program": "The DFT code, and icet 4.0 for the arrangement", "known_error": "In our tests on 19 crystals other than halides to which it gave over 6 eV, HSE06 missed the measured gap, mostly an edge of absorption, by 0.65 eV on average, and was usually too narrow; in 15 alloys, mostly of tetrahedral semiconductors, its bowing was 0.2 eV off on average."}, "notes": ["Sr is spread evenly over 2 kinds of site, though real atoms may prefer one."], "structure": {"cell": {"a": 5.595, "b": 6.919, "c": 10.75, "beta": 117.72}, "sites": [[{"Sr": 0.5, "Ca": 0.5}, "4e", 0.0259, -0.0026, 0.3006], [{"Sr": 0.5, "Ca": 0.5}, "4e", 0.3053, 0.1579, 0.0734], ["Si", "4e", 0.3447, 0.7193, 0.0819], ["O", "4e", 0.1525, 0.6745, 0.6392], ["O", "4e", 0.2608, 0.6759, 0.4297], ["O", "4e", 0.2836, 0.0091, 0.5631], ["O", "4e", 0.337, 0.2414, 0.8126]], "relaxed_in": "r²SCAN", "starting_structure": "one between the relaxed Sr2SiO4 and Ca2SiO4, both begun in the structure of Sr2SiO4, which is a calculated one from the Materials Project"}, "values": {"band_gap_eV": 6.39, "band_gap_with_spin_orbit_eV": 6.39, "gap_type": "direct", "valence_top_at": "Γ", "conduction_bottom_at": "Γ", "bowing_at_this_x_eV": 0.48, "end_members_gaps_in_this_structure_eV": {"Sr2SiO4": 6.34, "Ca2SiO4": 6.64}, "mixing_energy_meV_per_atom": 12.0, "interaction_parameter_eV_per_shared_site": 0.168, "formation_energy_eV_per_atom": -3.293, "density_g_per_cm3": 3.96, "volume_Å3_per_atom": 13.16, "volume_above_vegards_law_percent": 0.4}, "ground_state": {"method": "r²SCAN", "program": "dft", "energy_above_hull_meV_per_atom": 19}, "notes_on_the_results": {"notes": ["Among measured and predicted phases the hull is of Ca2SiO4 (Pnma) and Sr2SiO4 (P2_1/c), and lies 7 meV per atom below the end members in this structure, from which the mixing energy is taken.", "The structure is the supercell's average, in Sr2SiO4's symmetry, and the atoms lie up to 0.22 Å from its sites. A learned potential took the relaxation's first steps, and DFT finished it.", "The formation energy is relative to fcc Ca, fcc Sr (ferromagnetic in r²SCAN, unlike the real metal; the moments lower that metal by about 8 meV per Sr atom), diamond Si and O₂ molecules.", "Another structure of this formula, one from the Materials Project in space group Pna2_1, lies 14 meV per atom below the crystal. That structure has a formation energy of −3.307 eV per atom and 13.0 Å³ per atom, and is listed with 84 atoms in its primitive cell. On its own mesh of k-points, that structure's gap is 5.5 eV in r²SCAN. The Materials Project or the COD lists a sample in that space group."]}, "run_times": {"this_property": ["r²SCAN single point, 2 runs (28 atoms): 7 s (96 k-points) and 29 s (24 k-points, spin-polarised) on 16 vCPUs.", "r²SCAN relaxation (28 atoms, 24 k-points, 5 steps): 5 s on 16 vCPUs (AMD EPYC).", "r²SCAN single point with band energies, 2 runs (28 atoms, 24 k-points): 5 s (bands at 20 k-points) and 10 s (bands at 71 k-points) on 16 vCPUs (AMD EPYC).", "The learned potential PET-MAD, first guess at the structure, which DFT may not use (28 atoms): 14 s on 4 vCPUs (AMD EPYC).", "r²SCAN single point, 3 runs (28 atoms): from 9 s (30 k-points, spin-polarised) to 11 s (120 k-points) on 16 vCPUs (AMD EPYC), summing to 29 s.", "r²SCAN single point, 2 runs (28 atoms, 32 k-points): 9 to 10 s each on 4 vCPUs (AMD EPYC).", "r²SCAN relaxation, 3 runs: from 9 s (28 atoms, 30 k-points, 4 steps) to 92 s (112 atoms, 2×2×2 k-mesh, 5 steps) on 16 vCPUs (AMD EPYC), summing to 1.9 min.", "r²SCAN single point with band energies, 2 runs: 15 s (112 atoms, 1 k-point, bands at 2 k-points) and 17 s (28 atoms, 30 k-points, bands at 74 k-points) on 16 vCPUs (AMD EPYC).", "r²SCAN single point with band energies, 3 runs (28 atoms): from 5 s (4 k-points, bands at 2 k-points) to 8 s (30 k-points, bands at 5 k-points) on 4 vCPUs (AMD EPYC), summing to 18 s.", "The learned potential PET-MAD, relaxations of the shaken end members, with the choice of their supercell (112 atoms): 72 s on 4 vCPUs (AMD EPYC).", "HSE06 single point with band energies, 4 runs (28 atoms, bands at 2 k-points): from 20 s (18 k-points) to 35 s (4 k-points) on 16 vCPUs (AMD EPYC), summing to 1.7 min.", "icet and the learned potential PET-MAD, search for a special quasirandom structure, and its relaxation to start DFT from (112 atoms): 1.7 min on 4 vCPUs (AMD EPYC).", "r²SCAN+SOC single point with band energies, 2 runs (28 atoms, 4 k-points, bands at 2 k-points): 9 to 10 s each on 16 vCPUs (AMD EPYC).", "HSE06 single point with unfolded bands (112 atoms, 1 k-point, bands at 2 k-points): 13 min on 16 vCPUs (AMD EPYC).", "Together these used 5.3 vCPU-hours.", "Its runs, timed or not, include those on its pure end members."]}}